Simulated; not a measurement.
{"material": "HfRh on GaP(001)", "family": "metallic compounds on III–V and II–VI semiconductors", "design": {"semiconductor": "GaP", "face": "(001)", "contact": "HfRh"}, "name": "HfRh on GaP(001)", "semiconductor": "GaP", "semiconductor_face": "(001)", "contact": "HfRh", "contact_structure": "relaxed from COD 1522742", "contact_space_group": "Pm-3m", "spin": "none, so any magnetic order is left out", "terminating_element": null, "segregated_element": null, "method": "Periodic cells of alternating semiconductor and contact, each with two interfaces and its own orientation of the contact, which takes the strain. The learned potential PET-MAD chose each cell's endings and arrangement. Our DFT code then relaxed all but the semiconductor's middle in r²SCAN (PAW, 480 eV). A barrier joins r²SCAN's Fermi level to the bulk's HSE06 band edges through the electrostatic potential in that middle, with spin–orbit coupling in the valence edge. It and the interface energy are means of the cell's two interfaces. The interface energy is against the bulk semiconductor and the strained contact, whose strain energy is the learned potential's, at the chemical potentials given, which are in the middle of any range that is left free, and against the pure element for any added atoms. That with no reservoir has each cell at the potentials that favour it least, of those that the two crystals allow. A relaxation has settled once its forces are under 0.12 eV/Å and the next step promises under 0.03 eV, or once they are under 0.35 eV/Å and two steps have gained under 0.03 eV.", "check_against_measurements": {"summary": "This method failed its comparison with measurements on such contacts. Against 47 published barriers of cleanly laid contacts on III–V crystals, nearly all pure metals and two on an antimony-covered face, it was 0.30 eV off (root mean square), and 0.19 eV too low on average. The difference between two contacts on one crystal was 0.22 eV off, which is worse than the 0.17 eV of predicting none, though the difference between two semiconductors under one metal did beat that. These compounds, the ordered alloys and interface energies are unchecked. So these values are this method's, and aren't known to be a real contact's.", "properties": {}}, "notes": ["every interface is clean and at 0 K; the search lets the outer 3 to 4 Å of each crystal mix, which for a reactive metal can take up most or all of the contact, as that may be only 11 Å thick", "the search is short and can miss the lowest arrangement, and the barriers have no image lowering or band bending", "the k-mesh is shifted to leave out the zone's centre, so states at a band's very edge aren't sampled; a negative barrier means that the Fermi level lies in the band, and its size is rough", "VASP supplied the band edges' small steps from the k-mesh to the true extrema, and the spin–orbit shift"], "caution": "Some of these results are doubtful; see the notes after them.", "electron_barrier_eV": 0.94, "hole_barrier_eV": 1.3, "hse06_band_gap_eV": 2.23, "interface_energy_J_per_m2": 0.37, "interface_energy_with_no_reservoir_J_per_m2": 0.76, "values_are": "means over the cells", "cells_without_a_result": 0, "barrier_standard_error_eV": 0.09, "barrier_standard_error_is": "from these cells' scatter", "chemical_potentials_against_the_elements_eV": {"Ga": -0.53, "P": -0.53, "Hf": -0.87, "Rh": -0.87}, "cells": [{"contact_face": "(110)", "contact_strains_percent": [4.2, -4.8], "area_angstrom2": 74.3, "formula": "Ga45Hf28P52Rh30", "electron_barrier_eV": 1.16, "hole_barrier_eV": 1.07, "interface_energy_J_per_m2": 0.25, "rough_electron_barriers_at_the_semiconductors_upper_and_lower_faces_from_the_field_in_its_middle_eV": [1.24, 1.08], "k_mesh": [6, 2, 1], "largest_force_eV_per_angstrom": 0.106, "relaxation_settled": true, "thickest_mixed_layer_angstrom": 1.1, "contact_atoms": 58, "contact_atoms_over_3.6_angstrom_from_the_semiconductors": 33, "structure_from_the_learned_potential": {"lattice_angstrom": [[3.854, 3.854, 0.0], [-11.561, 7.707, 0.0], [-5.543, 0.713, 39.711]], "species": ["Rh", "Hf", "Rh", "Rh", "Hf", "Hf", "Hf", "Hf", "Rh", "Rh", "P", "Rh", "Rh", "Hf", "Rh", "Hf", "Hf", "Rh", "Hf", "Rh", "P", "P", "P", "P", "P", "Ga", "Ga", "Ga", "Ga", "Ga", "P", "P", "P", "P", "P", "Ga", "Ga", "Ga", "Ga", "Ga", "P", "P", "P", "P", "P", "Ga", "Ga", "Ga", "Ga", "Ga", "P", "P", "P", "P", "P", "Ga", "Ga", "Ga", "Ga", "Ga", "P", "P", "P", "P", "P", "Ga", "Ga", "Ga", "Ga", "Ga", "P", "P", "P", "P", "P", "Ga", "Ga", "Ga", "Ga", "Ga", "P", "P", "P", "P", "P", "Ga", "Ga", "Ga", "Ga", "Ga", "P", "P", "P", "P", "P", "Ga", "Ga", "Ga", "Ga", "Ga", "P", "P", "P", "P", "P", "Ga", "Ga", "Ga", "Ga", "Ga", "P", "P", "P", "P", "P", "Rh", "Rh", "Hf", "Hf", "Hf", "Hf", "Rh", "Rh", "Rh", "P", "Rh", "Hf", "Hf", "Hf", "Rh", "Rh", "Hf", "Hf", "Rh", "Rh", "Hf", "Rh", "Hf", "Rh", "Hf", "Rh", "Hf", "Rh", "Hf", "Rh", "Hf", "Rh", "Hf", "Rh", "Hf", "Rh", "Hf", "Rh", "Hf", "Rh"], "cartesian_positions_angstrom": [[-0.366, 5.02, -17.345], [0.37, 2.185, -17.246], [-6.878, 6.375, -17.134], [-3.891, 5.832, -17.123], [-7.911, 9.369, -17.034], [-2.444, 3.458, -16.94], [-5.673, 3.74, -16.902], [-5.038, 8.378, -16.874], [-9.795, 7.494, -16.903], [2.378, 3.998, -16.951], [-0.22, 6.273, -15.329], [-3.35, 8.326, -14.921], [-6.196, 9.432, -14.706], [-7.817, 7.142, -14.767], [-9.306, 9.601, -14.7], [0.103, 0.217, -14.735], [0.11, 3.809, -14.681], [-1.824, 2.05, -14.629], [-4.811, 5.754, -14.518], [-2.228, 5.797, -14.316], [-5.774, 7.749, -13.083], [-1.972, 3.85, -13.07], [2.024, 3.803, -12.989], [-1.979, 7.642, -12.957], [-9.579, 7.799, -12.958], [-3.855, 3.836, -11.603], [-0.034, 3.861, -11.593], [-3.858, 7.753, -11.566], [-7.629, 7.695, -11.55], [-11.509, 7.711, -11.505], [-3.879, 5.779, -10.25], [0.002, 5.772, -10.235], [0.003, 1.95, -10.214], [-7.68, 9.624, -10.207], [-7.719, 5.789, -10.186], [-1.945, 5.778, -8.875], [-9.626, 9.643, -8.846], [-1.935, 1.929, -8.849], [-5.772, 5.766, -8.844], [-5.772, 9.641, -8.813], [-1.931, 3.856, -7.504], [1.93, 3.857, -7.495], [-1.927, 7.693, -7.498], [-5.777, 7.699, -7.49], [-9.633, 7.721, -7.485], [-7.707, 11.565, -6.12], [-3.848, 7.706, -6.124], [-7.702, 7.71, -6.121], [-0.004, 3.855, -6.129], [-3.854, 3.852, -6.128], [0.0, 1.927, -4.769], [-7.708, 5.781, -4.769], [-7.708, 9.634, -4.769], [0.0, 5.781, -4.769], [-3.854, 5.781, -4.769], [-5.781, 9.634, -3.406], [-1.927, 5.781, -3.406], [-5.781, 5.781, -3.406], [1.927, 1.927, -3.406], [-1.927, 1.927, -3.406], [-9.634, 7.708, -2.044], [-1.927, 7.708, -2.044], [-5.781, 7.708, -2.044], [1.927, 3.854, -2.044], [-1.927, 3.854, -2.044], [-3.854, 7.708, -0.681], [0.0, 3.854, -0.681], [-3.854, 3.854, -0.681], [-7.708, 7.708, -0.681], [3.854, 3.854, -0.681], [-7.708, 5.781, 0.681], [0.0, 5.781, 0.681], [-3.854, 5.781, 0.681], [-7.708, 9.634, 0.681], [0.0, 1.927, 0.681], [-1.927, 5.781, 2.044], [-9.634, 9.634, 2.044], [-1.927, 1.927, 2.044], [-5.781, 5.781, 2.044], [-5.781, 9.634, 2.044], [-1.927, 7.708, 3.406], [1.927, 3.854, 3.406], [-1.927, 3.854, 3.406], [-5.781, 7.708, 3.406], [-9.634, 7.708, 3.406], [0.0, 3.854, 4.769], [-7.708, 7.708, 4.769], [3.854, 3.854, 4.769], [-3.854, 3.854, 4.769], [-3.854, 7.708, 4.769], [-0.008, 5.79, 6.13], [-7.688, 9.632, 6.119], [0.006, 1.926, 6.13], [-3.87, 5.777, 6.152], [-7.714, 5.775, 6.136], [-9.604, 9.632, 7.466], [-1.932, 1.937, 7.478], [-1.93, 5.781, 7.499], [-5.78, 9.628, 7.506], [-5.808, 5.778, 7.514], [1.935, 3.853, 8.806], [-9.62, 7.715, 8.84], [-1.869, 3.852, 8.864], [-1.984, 7.701, 8.886], [-5.815, 7.704, 8.904], [-3.841, 3.845, 10.121], [-0.01, 0.1, 10.147], [0.076, 3.764, 10.251], [-7.748, 7.745, 10.272], [-3.906, 7.729, 10.281], [0.282, 5.763, 11.47], [-7.697, 9.819, 11.576], [-3.991, 5.655, 11.636], [0.271, 1.868, 11.753], [-7.834, 5.843, 11.762], [-6.0, 9.768, 13.111], [-5.87, 5.435, 13.18], [-1.77, 2.286, 13.315], [-9.272, 8.696, 13.332], [-4.176, 7.638, 13.306], [-1.096, 6.799, 13.366], [3.222, 3.714, 13.403], [0.022, 4.225, 13.558], [-3.034, 4.906, 13.708], [-6.729, 7.664, 13.762], [-2.655, 7.523, 15.62], [-6.992, 10.656, 15.524], [1.57, 3.582, 15.554], [-7.678, 6.242, 15.578], [-3.47, 2.71, 15.607], [-0.492, 1.776, 15.698], [-4.464, 5.41, 15.84], [-1.397, 4.52, 15.82], [-5.69, 8.279, 15.856], [-9.008, 8.73, 16.026], [-2.175, 1.929, 17.977], [-0.056, 3.681, 18.051], [0.988, 1.26, 18.049], [2.944, 3.206, 18.087], [-1.317, 6.796, 18.049], [-2.984, 4.513, 18.041], [-4.185, 7.796, 17.997], [-6.161, 5.908, 17.947], [-7.335, 8.428, 18.052], [-9.26, 6.459, 18.078], [1.376, 3.598, 20.451], [-0.554, 1.586, 20.32], [-7.028, 10.612, 20.397], [-8.98, 8.721, 20.379], [-1.493, 4.439, 20.268], [-3.518, 2.604, 20.403], [-4.338, 5.512, 20.291], [-2.632, 7.663, 20.247], [-7.64, 6.24, 20.352], [-5.661, 8.107, 20.378]]}, "structure_relaxed_in_r2scan": {"lattice_angstrom": [[3.854, 3.854, 0.0], [-11.561, 7.707, 0.0], [-5.524, 0.734, 39.734]], "species": ["Rh", "Hf", "Rh", "Rh", "Hf", "Hf", "Hf", "Hf", "Rh", "Rh", "P", "Rh", "Rh", "Hf", "Rh", "Hf", "Hf", "Rh", "Hf", "Rh", "P", "P", "P", "P", "P", "Ga", "Ga", "Ga", "Ga", "Ga", "P", "P", "P", "P", "P", "Ga", "Ga", "Ga", "Ga", "Ga", "P", "P", "P", "P", "P", "Ga", "Ga", "Ga", "Ga", "Ga", "P", "P", "P", "P", "P", "Ga", "Ga", "Ga", "Ga", "Ga", "P", "P", "P", "P", "P", "Ga", "Ga", "Ga", "Ga", "Ga", "P", "P", "P", "P", "P", "Ga", "Ga", "Ga", "Ga", "Ga", "P", "P", "P", "P", "P", "Ga", "Ga", "Ga", "Ga", "Ga", "P", "P", "P", "P", "P", "Ga", "Ga", "Ga", "Ga", "Ga", "P", "P", "P", "P", "P", "Ga", "Ga", "Ga", "Ga", "Ga", "P", "P", "P", "P", "P", "Rh", "Rh", "Hf", "Hf", "Hf", "Hf", "Rh", "Rh", "Rh", "P", "Rh", "Hf", "Hf", "Hf", "Rh", "Rh", "Hf", "Hf", "Rh", "Rh", "Hf", "Rh", "Hf", "Rh", "Hf", "Rh", "Hf", "Rh", "Hf", "Rh", "Hf", "Rh", "Hf", "Rh", "Hf", "Rh", "Hf", "Rh", "Hf", "Rh"], "cartesian_positions_angstrom": [[-0.397, 4.951, -17.316], [0.365, 2.144, -17.292], [-6.892, 6.359, -17.165], [-3.882, 5.748, -17.25], [-7.923, 9.337, -17.071], [-2.457, 3.368, -16.981], [-5.712, 3.704, -16.885], [-5.056, 8.332, -16.867], [-9.831, 7.471, -16.926], [2.375, 3.997, -16.964], [-0.213, 6.246, -15.325], [-3.331, 8.373, -14.932], [-6.155, 9.41, -14.71], [-7.805, 7.18, -14.79], [-9.362, 9.634, -14.699], [0.106, 0.187, -14.765], [0.094, 3.77, -14.726], [-1.839, 2.018, -14.599], [-4.765, 5.756, -14.532], [-2.199, 5.843, -14.253], [-5.756, 7.729, -13.08], [-1.969, 3.854, -13.058], [1.996, 3.833, -12.992], [-2.014, 7.741, -12.938], [-9.566, 7.833, -12.964], [-3.862, 3.836, -11.608], [-0.038, 3.866, -11.599], [-3.872, 7.745, -11.54], [-7.635, 7.709, -11.574], [-11.519, 7.72, -11.548], [-3.867, 5.772, -10.233], [0.002, 5.773, -10.227], [-0.001, 1.946, -10.23], [-7.673, 9.639, -10.225], [-7.72, 5.809, -10.186], [-1.936, 5.777, -8.87], [-9.625, 9.647, -8.873], [-1.928, 1.928, -8.859], [-5.774, 5.772, -8.849], [-5.778, 9.655, -8.824], [-1.928, 3.855, -7.498], [1.932, 3.856, -7.498], [-1.928, 7.699, -7.495], [-5.776, 7.708, -7.492], [-9.634, 7.732, -7.486], [-7.708, 11.565, -6.127], [-3.851, 7.706, -6.129], [-7.703, 7.709, -6.128], [-0.0, 3.854, -6.134], [-3.854, 3.853, -6.132], [0.0, 1.927, -4.769], [-7.708, 5.781, -4.769], [-7.708, 9.634, -4.769], [0.0, 5.781, -4.769], [-3.854, 5.781, -4.769], [-5.781, 9.634, -3.406], [-1.927, 5.781, -3.406], [-5.781, 5.781, -3.406], [1.927, 1.927, -3.406], [-1.927, 1.927, -3.406], [-9.634, 7.708, -2.044], [-1.927, 7.708, -2.044], [-5.781, 7.708, -2.044], [1.927, 3.854, -2.044], [-1.927, 3.854, -2.044], [-3.854, 7.708, -0.681], [0.0, 3.854, -0.681], [-3.854, 3.854, -0.681], [-7.708, 7.708, -0.681], [3.854, 3.854, -0.681], [-7.708, 5.781, 0.681], [0.0, 5.781, 0.681], [-3.854, 5.781, 0.681], [-7.708, 9.634, 0.681], [0.0, 1.927, 0.681], [-1.927, 5.781, 2.044], [-9.634, 9.634, 2.044], [-1.927, 1.927, 2.044], [-5.781, 5.781, 2.044], [-5.781, 9.634, 2.044], [-1.927, 7.708, 3.406], [1.927, 3.854, 3.406], [-1.927, 3.854, 3.406], [-5.781, 7.708, 3.406], [-9.634, 7.708, 3.406], [0.0, 3.854, 4.769], [-7.708, 7.708, 4.769], [3.854, 3.854, 4.769], [-3.854, 3.854, 4.769], [-3.854, 7.708, 4.769], [-0.001, 5.796, 6.124], [-7.684, 9.633, 6.119], [0.009, 1.928, 6.125], [-3.861, 5.78, 6.146], [-7.711, 5.779, 6.135], [-9.604, 9.643, 7.466], [-1.926, 1.96, 7.481], [-1.92, 5.791, 7.496], [-5.777, 9.633, 7.51], [-5.8, 5.787, 7.514], [1.923, 3.868, 8.796], [-9.621, 7.727, 8.84], [-1.861, 3.877, 8.866], [-1.97, 7.713, 8.879], [-5.805, 7.713, 8.904], [-3.837, 3.854, 10.126], [-0.022, 0.116, 10.138], [0.077, 3.802, 10.274], [-7.748, 7.733, 10.267], [-3.89, 7.711, 10.28], [0.382, 5.81, 11.47], [-7.733, 9.829, 11.564], [-3.995, 5.658, 11.651], [0.283, 1.874, 11.732], [-7.827, 5.831, 11.738], [-6.004, 9.808, 13.053], [-5.876, 5.474, 13.172], [-1.702, 2.357, 13.401], [-9.292, 8.681, 13.319], [-4.153, 7.655, 13.324], [-1.052, 6.872, 13.354], [3.174, 3.713, 13.379], [0.011, 4.408, 13.579], [-3.002, 4.988, 13.702], [-6.7, 7.714, 13.805], [-2.643, 7.567, 15.646], [-7.055, 10.585, 15.477], [1.478, 3.454, 15.501], [-7.674, 6.243, 15.568], [-3.51, 2.778, 15.645], [-0.555, 1.575, 15.796], [-4.416, 5.407, 15.863], [-1.382, 4.496, 15.864], [-5.7, 8.283, 15.887], [-9.04, 8.651, 16.018], [-2.255, 1.816, 17.97], [-0.079, 3.534, 18.063], [0.966, 1.157, 18.046], [2.916, 3.124, 18.082], [-1.346, 6.749, 18.049], [-3.008, 4.452, 18.094], [-4.177, 7.777, 17.994], [-6.131, 5.891, 17.974], [-7.342, 8.402, 18.048], [-9.242, 6.417, 18.122], [1.352, 3.52, 20.462], [-0.564, 1.488, 20.304], [-7.043, 10.569, 20.399], [-8.971, 8.69, 20.375], [-1.48, 4.371, 20.25], [-3.544, 2.592, 20.412], [-4.334, 5.489, 20.299], [-2.647, 7.664, 20.24], [-7.645, 6.209, 20.379], [-5.697, 8.046, 20.336]]}}, {"contact_face": "(110)", "contact_strains_percent": [2.6, -3.3], "area_angstrom2": 89.1, "formula": "Ga48Hf36P54Rh36", "electron_barrier_eV": 0.97, "hole_barrier_eV": 1.26, "interface_energy_J_per_m2": 0.34, "rough_electron_barriers_at_the_semiconductors_upper_and_lower_faces_from_the_field_in_its_middle_eV": [1.17, 0.77], "k_mesh": [6, 2, 1], "largest_force_eV_per_angstrom": 0.082, "relaxation_settled": true, "thickest_mixed_layer_angstrom": 2.5, "contact_atoms": 72, "contact_atoms_over_3.6_angstrom_from_the_semiconductors": 44, "structure_from_the_learned_potential": {"lattice_angstrom": [[3.854, 3.854, 0.0], [-11.561, 11.561, 0.0], [3.168, -6.398, 37.061]], "species": ["Rh", "Rh", "Rh", "Hf", "Hf", "Rh", "Hf", "Hf", "Rh", "Rh", "Hf", "Hf", "Rh", "Rh", "Rh", "Hf", "Rh", "P", "Hf", "Hf", "Hf", "Hf", "Rh", "Rh", "P", "P", "P", "P", "P", "Hf", "Ga", "Ga", "Ga", "Ga", "Ga", "Ga", "P", "P", "P", "P", "P", "P", "Ga", "Ga", "Ga", "Ga", "Ga", "Ga", "P", "P", "P", "P", "P", "P", "Ga", "Ga", "Ga", "Ga", "Ga", "Ga", "P", "P", "P", "P", "P", "P", "Ga", "Ga", "Ga", "Ga", "Ga", "Ga", "P", "P", "P", "P", "P", "P", "Ga", "Ga", "Ga", "Ga", "Ga", "Ga", "P", "P", "P", "P", "P", "P", "Ga", "Ga", "Ga", "Ga", "Ga", "Ga", "P", "P", "P", "P", "P", "P", "Ga", "Ga", "Ga", "Ga", "Ga", "Ga", "P", "P", "P", "P", "P", "P", "Ga", "Ga", "Ga", "Ga", "Ga", "Ga", "P", "P", "P", "P", "P", "P", "Hf", "Hf", "Hf", "Hf", "Hf", "Hf", "Rh", "Rh", "Rh", "Rh", "Rh", "Rh", "Rh", "Rh", "Rh", "Rh", "Rh", "Rh", "Hf", "Hf", "Hf", "Hf", "Hf", "Hf", "Hf", "Rh", "Hf", "Rh", "Hf", "Rh", "Hf", "Rh", "Hf", "Rh", "Hf", "Rh", "Hf", "Rh", "Hf", "Rh", "Hf", "Rh", "Hf", "Rh", "Hf", "Rh", "Hf", "Rh"], "cartesian_positions_angstrom": [[-2.79, 7.097, -14.325], [-5.866, 7.675, -14.555], [-5.6, 12.025, -14.646], [-7.318, 9.948, -14.452], [-10.487, 10.611, -14.42], [-8.64, 12.578, -14.41], [1.634, 3.529, -14.167], [-1.735, 4.085, -14.131], [0.244, 5.887, -14.012], [-0.142, 1.592, -14.163], [-4.114, 9.922, -13.975], [-4.73, 5.2, -13.808], [-8.696, 10.358, -12.356], [-7.883, 14.748, -12.244], [-0.106, 3.883, -11.9], [-1.846, 6.252, -11.894], [-3.194, 3.806, -11.822], [-3.347, 8.35, -12.154], [-1.624, 1.566, -11.855], [-6.358, 11.752, -11.982], [-6.072, 8.192, -11.924], [-9.831, 12.747, -11.864], [-5.414, 5.662, -11.202], [-4.288, 10.328, -10.95], [0.163, 5.702, -10.312], [-8.107, 8.965, -10.485], [-7.731, 13.388, -10.316], [-3.511, 5.243, -10.04], [0.092, 2.278, -10.102], [-3.766, 7.738, -9.63], [-2.548, 10.111, -9.019], [-5.924, 9.773, -9.171], [-1.61, 5.788, -8.717], [-1.835, 1.915, -8.77], [-9.537, 13.504, -8.786], [-5.86, 13.428, -8.841], [-1.965, 7.855, -7.586], [-5.726, 7.911, -7.553], [-1.878, 3.845, -7.434], [-9.614, 11.528, -7.52], [-5.871, 11.511, -7.511], [1.993, 3.851, -7.434], [-7.751, 7.714, -6.162], [-7.722, 11.56, -6.101], [0.002, 7.733, -6.138], [-3.817, 7.698, -6.097], [0.058, -0.002, -6.099], [0.049, 3.837, -6.086], [-7.708, 9.634, -4.769], [-7.708, 13.488, -4.769], [-3.854, 5.781, -4.769], [-3.854, 9.634, -4.769], [0.0, 1.927, -4.769], [0.0, 5.781, -4.769], [-5.781, 5.781, -3.406], [-5.781, 9.634, -3.406], [1.927, 5.781, -3.406], [-1.927, 5.781, -3.406], [-9.634, 9.634, -3.406], [1.927, 1.927, -3.406], [-5.781, 7.708, -2.044], [-5.781, 11.561, -2.044], [-1.927, 3.854, -2.044], [-1.927, 7.708, -2.044], [-9.634, 11.561, -2.044], [1.927, 3.854, -2.044], [0.0, 7.708, -0.681], [-3.854, 7.708, -0.681], [0.0, 0.0, -0.681], [0.0, 3.854, -0.681], [-3.854, 11.561, -0.681], [-7.708, 11.561, -0.681], [-3.854, 5.781, 0.681], [-3.854, 9.634, 0.681], [0.0, 1.927, 0.681], [0.0, 5.781, 0.681], [-7.708, 9.634, 0.681], [-7.708, 13.488, 0.681], [1.927, 5.781, 2.044], [-1.927, 5.781, 2.044], [-9.634, 9.634, 2.044], [1.927, 1.927, 2.044], [-5.781, 5.781, 2.044], [-5.781, 9.634, 2.044], [-1.927, 3.854, 3.406], [-1.927, 7.708, 3.406], [-9.634, 11.561, 3.406], [1.927, 3.854, 3.406], [-5.781, 7.708, 3.406], [-5.781, 11.561, 3.406], [0.0, 0.0, 4.769], [0.0, 3.854, 4.769], [-3.854, 11.561, 4.769], [-7.708, 11.561, 4.769], [0.0, 7.708, 4.769], [-3.854, 7.708, 4.769], [-0.032, 1.942, 6.125], [-0.033, 5.787, 6.153], [-7.678, 9.62, 6.118], [-7.709, 13.488, 6.105], [-3.854, 5.779, 6.165], [-3.823, 9.625, 6.149], [1.916, 1.957, 7.442], [-5.768, 13.462, 7.434], [-1.957, 1.947, 7.494], [-5.752, 9.612, 7.486], [-1.945, 5.779, 7.55], [-5.764, 5.783, 7.547], [-9.63, 11.561, 8.708], [1.936, 3.877, 8.832], [-5.781, 11.539, 8.81], [-5.774, 7.719, 8.927], [-1.942, 3.84, 8.936], [-1.934, 7.707, 8.955], [-7.752, 11.581, 10.088], [-11.492, 11.53, 10.107], [0.05, 3.774, 10.222], [-7.762, 7.789, 10.218], [-3.868, 7.794, 10.325], [-0.003, 7.637, 10.326], [-7.682, 13.47, 11.428], [0.346, 1.793, 11.556], [-7.991, 9.766, 11.544], [-0.05, 5.592, 11.77], [-3.826, 9.829, 11.775], [-3.89, 5.787, 11.836], [-6.04, 13.229, 13.379], [2.28, 2.339, 13.364], [-3.637, 7.85, 13.391], [-6.743, 8.725, 13.465], [-0.249, 7.583, 13.391], [-0.924, 2.912, 13.412], [-1.933, 5.455, 13.447], [-5.81, 6.137, 13.46], [-7.932, 11.275, 13.84], [0.366, 0.409, 13.836], [-4.845, 10.649, 13.815], [0.989, 4.841, 13.814], [-2.006, 7.711, 15.622], [-5.197, 8.173, 15.71], [-7.607, 13.572, 15.752], [-2.545, 3.39, 15.706], [-8.298, 8.957, 15.808], [0.803, 2.707, 15.864], [-9.564, 11.675, 15.895], [-3.899, 5.782, 15.734], [-0.589, 5.239, 15.817], [-3.334, 10.234, 15.884], [-6.459, 11.004, 15.972], [2.695, 4.636, 15.885], [-6.711, 8.775, 18.167], [-4.918, 10.872, 18.33], [-3.642, 8.077, 18.089], [-5.473, 5.996, 17.989], [-5.936, 13.437, 18.297], [-7.936, 11.61, 18.342], [-0.827, 3.082, 18.097], [1.197, 4.928, 18.22], [-9.098, 14.05, 18.237], [-11.008, 12.188, 18.288], [-0.326, 7.397, 18.023], [-2.352, 5.566, 18.026], [-3.224, 10.377, 20.41], [-5.264, 8.57, 20.544], [-3.937, 5.873, 20.291], [-1.893, 7.725, 20.239], [-6.449, 11.021, 20.595], [-8.39, 9.069, 20.67], [2.802, 4.885, 20.524], [0.969, 2.839, 20.567], [-9.432, 11.873, 20.775], [-7.562, 13.882, 20.559], [-0.574, 5.176, 20.372], [-2.605, 3.407, 20.239]]}, "structure_relaxed_in_r2scan": {"lattice_angstrom": [[3.854, 3.854, 0.0], [-11.561, 11.561, 0.0], [3.259, -6.344, 37.06]], "species": ["Rh", "Rh", "Rh", "Hf", "Hf", "Rh", "Hf", "Hf", "Rh", "Rh", "Hf", "Hf", "Rh", "Rh", "Rh", "Hf", "Rh", "P", "Hf", "Hf", "Hf", "Hf", "Rh", "Rh", "P", "P", "P", "P", "P", "Hf", "Ga", "Ga", "Ga", "Ga", "Ga", "Ga", "P", "P", "P", "P", "P", "P", "Ga", "Ga", "Ga", "Ga", "Ga", "Ga", "P", "P", "P", "P", "P", "P", "Ga", "Ga", "Ga", "Ga", "Ga", "Ga", "P", "P", "P", "P", "P", "P", "Ga", "Ga", "Ga", "Ga", "Ga", "Ga", "P", "P", "P", "P", "P", "P", "Ga", "Ga", "Ga", "Ga", "Ga", "Ga", "P", "P", "P", "P", "P", "P", "Ga", "Ga", "Ga", "Ga", "Ga", "Ga", "P", "P", "P", "P", "P", "P", "Ga", "Ga", "Ga", "Ga", "Ga", "Ga", "P", "P", "P", "P", "P", "P", "Ga", "Ga", "Ga", "Ga", "Ga", "Ga", "P", "P", "P", "P", "P", "P", "Hf", "Hf", "Hf", "Hf", "Hf", "Hf", "Rh", "Rh", "Rh", "Rh", "Rh", "Rh", "Rh", "Rh", "Rh", "Rh", "Rh", "Rh", "Hf", "Hf", "Hf", "Hf", "Hf", "Hf", "Hf", "Rh", "Hf", "Rh", "Hf", "Rh", "Hf", "Rh", "Hf", "Rh", "Hf", "Rh", "Hf", "Rh", "Hf", "Rh", "Hf", "Rh", "Hf", "Rh", "Hf", "Rh", "Hf", "Rh"], "cartesian_positions_angstrom": [[-2.913, 7.439, -14.326], [-5.902, 7.744, -14.564], [-5.678, 11.997, -14.7], [-7.382, 9.937, -14.489], [-10.572, 10.58, -14.38], [-8.706, 12.516, -14.425], [1.63, 3.414, -14.141], [-1.694, 4.094, -14.237], [0.451, 5.772, -14.09], [-0.231, 1.542, -14.164], [-4.119, 9.978, -14.022], [-4.683, 5.359, -13.884], [-8.693, 10.376, -12.374], [-7.966, 14.796, -12.18], [-0.022, 3.88, -11.88], [-1.607, 6.391, -12.181], [-3.15, 3.904, -11.99], [-3.391, 8.408, -12.114], [-1.675, 1.651, -11.862], [-6.441, 11.823, -12.034], [-6.018, 8.194, -11.875], [-9.894, 12.69, -11.836], [-5.438, 5.61, -11.142], [-4.317, 10.44, -11.025], [0.096, 5.724, -10.251], [-8.126, 8.969, -10.533], [-7.748, 13.387, -10.3], [-3.31, 5.438, -10.332], [0.081, 2.298, -10.092], [-3.77, 7.757, -9.612], [-2.644, 10.21, -9.078], [-5.866, 9.799, -9.202], [-1.684, 5.685, -8.666], [-1.863, 1.93, -8.792], [-9.568, 13.492, -8.784], [-5.841, 13.436, -8.86], [-1.954, 7.776, -7.598], [-5.742, 7.922, -7.547], [-1.896, 3.788, -7.379], [-9.619, 11.53, -7.509], [-5.858, 11.524, -7.516], [1.99, 3.856, -7.457], [-7.75, 7.717, -6.165], [-7.717, 11.556, -6.116], [-0.032, 7.725, -6.14], [-3.822, 7.692, -6.134], [0.045, -0.002, -6.111], [0.056, 3.839, -6.092], [-7.708, 9.634, -4.769], [-7.708, 13.488, -4.769], [-3.854, 5.781, -4.769], [-3.854, 9.634, -4.769], [0.0, 1.927, -4.769], [0.0, 5.781, -4.769], [-5.781, 5.781, -3.406], [-5.781, 9.634, -3.406], [1.927, 5.781, -3.406], [-1.927, 5.781, -3.406], [-9.634, 9.634, -3.406], [1.927, 1.927, -3.406], [-5.781, 7.708, -2.044], [-5.781, 11.561, -2.044], [-1.927, 3.854, -2.044], [-1.927, 7.708, -2.044], [-9.634, 11.561, -2.044], [1.927, 3.854, -2.044], [0.0, 7.708, -0.681], [-3.854, 7.708, -0.681], [0.0, 0.0, -0.681], [0.0, 3.854, -0.681], [-3.854, 11.561, -0.681], [-7.708, 11.561, -0.681], [-3.854, 5.781, 0.681], [-3.854, 9.634, 0.681], [0.0, 1.927, 0.681], [0.0, 5.781, 0.681], [-7.708, 9.634, 0.681], [-7.708, 13.488, 0.681], [1.927, 5.781, 2.044], [-1.927, 5.781, 2.044], [-9.634, 9.634, 2.044], [1.927, 1.927, 2.044], [-5.781, 5.781, 2.044], [-5.781, 9.634, 2.044], [-1.927, 3.854, 3.406], [-1.927, 7.708, 3.406], [-9.634, 11.561, 3.406], [1.927, 3.854, 3.406], [-5.781, 7.708, 3.406], [-5.781, 11.561, 3.406], [0.0, 0.0, 4.769], [0.0, 3.854, 4.769], [-3.854, 11.561, 4.769], [-7.708, 11.561, 4.769], [0.0, 7.708, 4.769], [-3.854, 7.708, 4.769], [-0.031, 1.94, 6.121], [-0.038, 5.783, 6.15], [-7.692, 9.618, 6.108], [-7.716, 13.489, 6.096], [-3.858, 5.772, 6.163], [-3.826, 9.62, 6.141], [1.915, 1.951, 7.446], [-5.781, 13.452, 7.434], [-1.961, 1.94, 7.498], [-5.765, 9.589, 7.474], [-1.951, 5.759, 7.568], [-5.772, 5.749, 7.559], [-9.634, 11.554, 8.703], [1.941, 3.87, 8.83], [-5.806, 11.517, 8.782], [-5.794, 7.696, 8.907], [-1.942, 3.816, 8.954], [-1.95, 7.677, 8.98], [-7.76, 11.552, 10.096], [-11.491, 11.53, 10.117], [0.061, 3.753, 10.242], [-7.787, 7.744, 10.189], [-3.914, 7.741, 10.334], [-0.012, 7.605, 10.354], [-7.674, 13.457, 11.396], [0.37, 1.78, 11.588], [-7.998, 9.704, 11.495], [-0.096, 5.538, 11.815], [-3.876, 9.81, 11.761], [-3.967, 5.725, 11.837], [-6.036, 13.221, 13.371], [2.367, 2.388, 13.382], [-3.72, 7.798, 13.381], [-6.784, 8.731, 13.467], [-0.308, 7.523, 13.457], [-0.895, 2.94, 13.424], [-2.076, 5.374, 13.536], [-5.903, 6.104, 13.424], [-7.916, 11.293, 13.899], [0.546, 0.361, 13.848], [-4.885, 10.608, 13.769], [0.992, 4.943, 13.825], [-2.175, 7.709, 15.586], [-5.251, 8.135, 15.694], [-7.55, 13.62, 15.811], [-2.294, 3.307, 15.835], [-8.305, 8.939, 15.797], [0.875, 2.796, 15.865], [-9.478, 11.7, 15.958], [-3.972, 5.689, 15.706], [-0.552, 5.351, 15.823], [-3.408, 10.23, 15.86], [-6.464, 11.035, 16.038], [2.822, 4.664, 15.841], [-6.728, 8.809, 18.138], [-4.923, 10.934, 18.386], [-3.728, 8.073, 18.016], [-5.542, 5.98, 17.948], [-5.841, 13.559, 18.428], [-7.904, 11.794, 18.465], [-0.731, 3.199, 18.076], [1.279, 5.051, 18.109], [-9.005, 14.164, 18.243], [-10.933, 12.3, 18.302], [-0.358, 7.432, 18.009], [-2.416, 5.639, 17.978], [-3.203, 10.394, 20.376], [-5.17, 8.528, 20.519], [-3.958, 5.903, 20.251], [-2.009, 7.806, 20.229], [-6.434, 11.011, 20.591], [-8.242, 8.979, 20.686], [2.849, 5.047, 20.466], [0.989, 3.03, 20.487], [-9.34, 12.048, 20.898], [-7.543, 14.172, 20.643], [-0.562, 5.283, 20.324], [-2.592, 3.488, 20.185]]}}, {"contact_face": "(111)", "contact_strains_percent": [0.5, -3.3], "area_angstrom2": 89.1, "formula": "Ga48Hf35P54Rh34", "electron_barrier_eV": 0.71, "hole_barrier_eV": 1.53, "interface_energy_J_per_m2": 0.39, "rough_electron_barriers_at_the_semiconductors_upper_and_lower_faces_from_the_field_in_its_middle_eV": [0.8, 0.61], "k_mesh": [4, 2, 1], "largest_force_eV_per_angstrom": 0.112, "relaxation_settled": true, "thickest_mixed_layer_angstrom": 2.6, "contact_atoms": 69, "contact_atoms_over_3.6_angstrom_from_the_semiconductors": 36, "structure_from_the_learned_potential": {"lattice_angstrom": [[-7.707, 0.0, 0.0], [-3.854, -11.561, 0.0], [-3.885, -0.721, 36.222]], "species": ["Rh", "Rh", "Rh", "Rh", "Rh", "Hf", "Hf", "Hf", "Hf", "Hf", "Rh", "Rh", "Rh", "Rh", "Rh", "Rh", "Hf", "Hf", "Hf", "Hf", "P", "P", "P", "P", "P", "P", "Ga", "Ga", "Ga", "Ga", "Ga", "Ga", "P", "P", "P", "P", "P", "P", "Ga", "Ga", "Ga", "Ga", "Ga", "Ga", "P", "P", "P", "P", "P", "P", "Ga", "Ga", "Ga", "Ga", "Ga", "Ga", "P", "P", "P", "P", "P", "P", "Ga", "Ga", "Ga", "Ga", "Ga", "Ga", "P", "P", "P", "P", "P", "P", "Ga", "Ga", "Ga", "Ga", "Ga", "Ga", "P", "P", "P", "P", "P", "P", "Ga", "Ga", "Ga", "Ga", "Ga", "Ga", "P", "P", "P", "P", "P", "P", "Ga", "Ga", "Ga", "Ga", "Ga", "Ga", "P", "P", "P", "P", "P", "P", "Ga", "Ga", "Ga", "Ga", "Hf", "Ga", "Ga", "P", "P", "P", "Rh", "P", "Hf", "Rh", "P", "Rh", "Hf", "Hf", "P", "Hf", "Hf", "Rh", "Rh", "Rh", "Rh", "Rh", "Hf", "Hf", "Hf", "Hf", "Hf", "Rh", "Rh", "Rh", "Rh", "Rh", "Hf", "Hf", "Hf", "Hf", "Hf", "Rh", "Rh", "Rh", "Rh", "Rh", "Hf", "Hf", "Hf", "Hf", "Hf", "Rh", "Rh", "Rh", "Rh", "Rh", "Hf", "Hf", "Hf", "Hf", "Hf"], "cartesian_positions_angstrom": [[-5.848, -9.605, -14.407], [-5.735, -4.991, -14.25], [-1.882, -2.711, -14.254], [-9.505, -7.337, -14.093], [-5.638, -0.352, -14.074], [-7.036, -2.713, -13.226], [-3.182, -4.986, -13.219], [-3.385, -9.638, -13.158], [-6.865, -7.383, -13.019], [-2.985, -0.296, -13.018], [-8.353, -9.615, -12.644], [-4.347, -2.63, -12.594], [-8.206, -5.05, -12.59], [-4.272, -7.188, -12.401], [-0.396, -0.527, -12.376], [-5.735, -9.642, -11.581], [-5.681, -0.083, -11.167], [-9.556, -7.661, -11.156], [-5.724, -4.103, -10.843], [-1.878, -3.62, -10.814], [-3.677, -5.746, -10.459], [-3.665, -9.662, -10.474], [-7.525, -1.987, -10.442], [-7.757, -5.847, -10.37], [-3.907, -1.894, -10.351], [-7.918, -9.661, -10.283], [-5.815, -9.636, -9.061], [-5.723, -5.972, -8.887], [-1.865, -1.728, -8.884], [-9.715, -9.632, -8.767], [-9.598, -5.776, -8.759], [-5.747, -1.938, -8.747], [-5.79, -3.933, -7.519], [-1.935, -3.782, -7.526], [-5.763, -7.81, -7.53], [-5.762, -11.458, -7.525], [-9.649, -7.698, -7.42], [-9.648, -11.571, -7.42], [-7.676, -7.709, -6.112], [-7.716, -3.855, -6.121], [-3.884, -7.706, -6.094], [-3.862, -3.852, -6.122], [-3.825, 0.003, -6.111], [-7.735, 0.002, -6.092], [-7.708, -5.781, -4.769], [-7.708, -1.927, -4.769], [-3.854, -5.781, -4.769], [-3.854, -1.927, -4.769], [-7.708, -9.634, -4.769], [-3.854, -9.634, -4.769], [-5.781, -9.634, -3.406], [-5.781, -5.781, -3.406], [-9.634, -9.634, -3.406], [-1.927, -5.781, -3.406], [-1.927, -1.927, -3.406], [-5.781, -1.927, -3.406], [-5.781, -7.708, -2.044], [-5.781, -3.854, -2.044], [-9.634, -7.708, -2.044], [-1.927, -3.854, -2.044], [-1.927, 0.0, -2.044], [-5.781, 0.0, -2.044], [-3.854, -11.561, -0.681], [-3.854, -7.708, -0.681], [-7.708, -11.561, -0.681], [-7.708, -7.708, -0.681], [-7.708, -3.854, -0.681], [-3.854, -3.854, -0.681], [-3.854, -9.634, 0.681], [-3.854, -5.781, 0.681], [-7.708, -9.634, 0.681], [-7.708, -5.781, 0.681], [-7.708, -1.927, 0.681], [-3.854, -1.927, 0.681], [-5.781, -1.927, 2.044], [-9.634, -9.634, 2.044], [-1.927, -1.927, 2.044], [-5.781, -9.634, 2.044], [-5.781, -5.781, 2.044], [-9.634, -5.781, 2.044], [-5.781, 0.0, 3.406], [-9.634, -7.708, 3.406], [-1.927, 0.0, 3.406], [-5.781, -7.708, 3.406], [-5.781, -3.854, 3.406], [-1.927, -3.854, 3.406], [-3.854, -3.854, 4.769], [-7.708, -11.561, 4.769], [-7.708, -3.854, 4.769], [-3.854, -11.561, 4.769], [-3.854, -7.708, 4.769], [-7.708, -7.708, 4.769], [-3.85, -1.93, 6.15], [-7.719, -9.644, 6.131], [-7.76, -1.93, 6.126], [-3.834, -9.632, 6.099], [-3.833, -5.78, 6.171], [-7.702, -5.775, 6.168], [-5.824, -1.918, 7.409], [-5.756, -9.617, 7.411], [-9.65, -9.596, 7.472], [-5.766, -5.781, 7.524], [-9.616, -5.793, 7.553], [-1.938, -1.998, 7.55], [-5.725, -11.528, 8.745], [-5.755, -7.764, 8.839], [-5.782, -3.798, 8.871], [-9.586, -7.754, 8.917], [-9.754, -11.506, 8.903], [-1.945, -3.921, 8.983], [-7.606, -11.536, 10.076], [-3.839, -7.706, 10.203], [-7.639, -7.911, 10.268], [-7.787, -3.863, 10.403], [-5.674, -1.892, 10.536], [-0.341, -0.182, 10.517], [-3.549, -3.634, 10.74], [-4.275, -5.847, 11.552], [-7.243, -9.892, 11.844], [-7.817, -6.118, 11.846], [-7.828, -1.976, 12.172], [-3.584, -8.881, 12.268], [-3.167, -1.101, 12.55], [-5.115, -10.731, 12.636], [-1.953, -3.353, 12.699], [-8.88, -8.426, 12.796], [-6.012, -4.404, 12.689], [-5.89, -7.804, 13.02], [-5.582, -1.962, 13.193], [-9.862, -10.92, 13.0], [-2.315, -5.834, 13.203], [-7.348, -10.387, 14.446], [-3.677, -3.326, 14.492], [-7.31, -5.801, 14.565], [-3.414, -7.949, 14.588], [-7.287, -1.031, 14.738], [-8.584, -3.368, 15.08], [-4.721, -10.324, 15.18], [-8.522, -8.094, 15.285], [-4.736, -5.72, 15.312], [-4.656, -1.029, 15.46], [-9.866, -10.313, 16.176], [-5.953, -8.041, 16.21], [-2.151, -5.642, 16.128], [-6.081, -3.423, 16.313], [-2.1, -1.079, 16.376], [-3.399, -3.404, 17.191], [-7.217, -1.099, 17.314], [-7.236, -10.308, 17.224], [-3.306, -8.008, 17.252], [-7.306, -5.732, 17.208], [-4.575, -1.105, 18.32], [-4.672, -10.297, 17.975], [-8.424, -8.06, 18.344], [-4.682, -5.746, 18.018], [-8.587, -3.429, 17.96], [-2.021, -5.708, 19.141], [-5.91, -3.428, 19.132], [-1.959, -1.091, 19.156], [-9.793, -10.35, 19.126], [-5.802, -8.036, 19.144], [-3.251, -3.383, 20.127], [-7.027, -1.121, 20.37], [-7.183, -10.359, 20.078], [-3.195, -8.013, 20.332], [-7.082, -5.755, 20.183], [-8.317, -8.027, 21.122], [-4.502, -5.762, 21.021], [-8.368, -3.368, 21.018], [-4.455, -1.118, 21.13], [-4.609, -10.349, 21.003]]}, "structure_relaxed_in_r2scan": {"lattice_angstrom": [[-7.707, 0.0, 0.0], [-3.854, -11.561, 0.0], [-3.743, -0.84, 36.297]], "species": ["Rh", "Rh", "Rh", "Rh", "Rh", "Hf", "Hf", "Hf", "Hf", "Hf", "Rh", "Rh", "Rh", "Rh", "Rh", "Rh", "Hf", "Hf", "Hf", "Hf", "P", "P", "P", "P", "P", "P", "Ga", "Ga", "Ga", "Ga", "Ga", "Ga", "P", "P", "P", "P", "P", "P", "Ga", "Ga", "Ga", "Ga", "Ga", "Ga", "P", "P", "P", "P", "P", "P", "Ga", "Ga", "Ga", "Ga", "Ga", "Ga", "P", "P", "P", "P", "P", "P", "Ga", "Ga", "Ga", "Ga", "Ga", "Ga", "P", "P", "P", "P", "P", "P", "Ga", "Ga", "Ga", "Ga", "Ga", "Ga", "P", "P", "P", "P", "P", "P", "Ga", "Ga", "Ga", "Ga", "Ga", "Ga", "P", "P", "P", "P", "P", "P", "Ga", "Ga", "Ga", "Ga", "Ga", "Ga", "P", "P", "P", "P", "P", "P", "Ga", "Ga", "Ga", "Ga", "Hf", "Ga", "Ga", "P", "P", "P", "Rh", "P", "Hf", "Rh", "P", "Rh", "Hf", "Hf", "P", "Hf", "Hf", "Rh", "Rh", "Rh", "Rh", "Rh", "Hf", "Hf", "Hf", "Hf", "Hf", "Rh", "Rh", "Rh", "Rh", "Rh", "Hf", "Hf", "Hf", "Hf", "Hf", "Rh", "Rh", "Rh", "Rh", "Rh", "Hf", "Hf", "Hf", "Hf", "Hf", "Rh", "Rh", "Rh", "Rh", "Rh", "Hf", "Hf", "Hf", "Hf", "Hf"], "cartesian_positions_angstrom": [[-5.736, -9.41, -14.36], [-5.722, -4.856, -14.249], [-1.903, -2.645, -14.301], [-9.524, -7.251, -14.156], [-5.621, -0.175, -14.136], [-6.968, -2.59, -13.496], [-3.242, -4.958, -13.228], [-3.352, -9.611, -13.172], [-6.9, -7.209, -12.981], [-2.942, -0.096, -13.15], [-8.289, -9.461, -12.667], [-4.353, -2.464, -12.648], [-8.259, -4.793, -12.562], [-4.258, -7.218, -12.407], [-0.465, -0.644, -12.416], [-5.723, -9.661, -11.487], [-5.66, -0.024, -11.258], [-9.564, -7.735, -11.147], [-5.76, -4.032, -11.025], [-1.837, -2.791, -11.536], [-3.856, -5.774, -10.499], [-3.634, -9.706, -10.498], [-7.458, -1.903, -10.313], [-7.721, -5.942, -10.509], [-4.025, -1.892, -10.288], [-7.893, -9.712, -10.297], [-5.838, -9.683, -9.016], [-5.758, -5.967, -8.947], [-1.871, -1.87, -8.841], [-9.729, -9.652, -8.776], [-9.631, -5.721, -8.957], [-5.77, -1.949, -8.659], [-5.794, -3.976, -7.501], [-1.925, -3.846, -7.529], [-5.788, -7.806, -7.546], [-5.763, -11.524, -7.526], [-9.662, -7.661, -7.506], [-9.629, -11.553, -7.391], [-7.716, -7.708, -6.156], [-7.717, -3.868, -6.133], [-3.873, -7.703, -6.142], [-3.855, -3.866, -6.143], [-3.813, 0.005, -6.114], [-7.73, 0.0, -6.105], [-7.708, -5.781, -4.769], [-7.708, -1.927, -4.769], [-3.854, -5.781, -4.769], [-3.854, -1.927, -4.769], [-7.708, -9.634, -4.769], [-3.854, -9.634, -4.769], [-5.781, -9.634, -3.406], [-5.781, -5.781, -3.406], [-9.634, -9.634, -3.406], [-1.927, -5.781, -3.406], [-1.927, -1.927, -3.406], [-5.781, -1.927, -3.406], [-5.781, -7.708, -2.044], [-5.781, -3.854, -2.044], [-9.634, -7.708, -2.044], [-1.927, -3.854, -2.044], [-1.927, 0.0, -2.044], [-5.781, 0.0, -2.044], [-3.854, -11.561, -0.681], [-3.854, -7.708, -0.681], [-7.708, -11.561, -0.681], [-7.708, -7.708, -0.681], [-7.708, -3.854, -0.681], [-3.854, -3.854, -0.681], [-3.854, -9.634, 0.681], [-3.854, -5.781, 0.681], [-7.708, -9.634, 0.681], [-7.708, -5.781, 0.681], [-7.708, -1.927, 0.681], [-3.854, -1.927, 0.681], [-5.781, -1.927, 2.044], [-9.634, -9.634, 2.044], [-1.927, -1.927, 2.044], [-5.781, -9.634, 2.044], [-5.781, -5.781, 2.044], [-9.634, -5.781, 2.044], [-5.781, 0.0, 3.406], [-9.634, -7.708, 3.406], [-1.927, 0.0, 3.406], [-5.781, -7.708, 3.406], [-5.781, -3.854, 3.406], [-1.927, -3.854, 3.406], [-3.854, -3.854, 4.769], [-7.708, -11.561, 4.769], [-7.708, -3.854, 4.769], [-3.854, -11.561, 4.769], [-3.854, -7.708, 4.769], [-7.708, -7.708, 4.769], [-3.878, -1.93, 6.145], [-7.722, -9.639, 6.121], [-7.779, -1.925, 6.12], [-3.844, -9.627, 6.106], [-3.849, -5.783, 6.158], [-7.706, -5.771, 6.157], [-5.856, -1.921, 7.436], [-5.774, -9.609, 7.432], [-9.646, -9.594, 7.483], [-5.776, -5.784, 7.541], [-9.63, -5.777, 7.546], [-1.968, -1.984, 7.554], [-5.774, -11.525, 8.75], [-5.804, -7.757, 8.871], [-5.832, -3.802, 8.867], [-9.599, -7.729, 8.887], [-9.777, -11.511, 8.897], [-1.967, -3.9, 8.974], [-7.63, -11.506, 10.142], [-3.847, -7.712, 10.185], [-7.697, -7.894, 10.316], [-7.812, -3.824, 10.397], [-5.643, -1.894, 10.536], [-0.384, -0.255, 10.511], [-3.531, -3.636, 10.764], [-4.222, -5.826, 11.492], [-7.199, -9.851, 11.857], [-7.8, -6.052, 11.836], [-7.787, -2.037, 12.127], [-3.594, -8.84, 12.251], [-3.142, -1.087, 12.594], [-5.047, -10.716, 12.592], [-1.99, -3.346, 12.696], [-8.949, -8.466, 12.683], [-5.927, -4.395, 12.688], [-5.873, -7.838, 13.067], [-5.565, -1.925, 13.178], [-9.915, -10.901, 13.125], [-2.309, -5.834, 13.202], [-7.372, -10.352, 14.325], [-3.753, -3.338, 14.466], [-7.324, -5.863, 14.458], [-3.417, -7.974, 14.527], [-7.314, -1.145, 14.711], [-8.601, -3.413, 15.059], [-4.794, -10.415, 15.167], [-8.546, -8.133, 15.251], [-4.736, -5.758, 15.313], [-4.66, -1.048, 15.493], [-9.926, -10.369, 16.051], [-5.969, -8.077, 16.164], [-2.154, -5.747, 16.116], [-6.117, -3.472, 16.263], [-2.115, -1.095, 16.333], [-3.402, -3.417, 17.157], [-7.18, -1.099, 17.301], [-7.29, -10.28, 17.259], [-3.225, -8.079, 17.237], [-7.295, -5.784, 17.186], [-4.439, -1.036, 18.415], [-4.703, -10.316, 17.866], [-8.248, -8.038, 18.539], [-4.645, -5.741, 18.024], [-8.612, -3.505, 17.893], [-1.947, -5.763, 19.15], [-5.885, -3.399, 19.079], [-1.82, -1.092, 19.124], [-9.724, -10.344, 19.179], [-5.622, -8.069, 19.145], [-3.258, -3.543, 19.958], [-6.824, -1.09, 20.434], [-6.979, -10.352, 20.128], [-3.033, -7.999, 20.448], [-6.964, -5.685, 20.233], [-8.156, -8.038, 21.164], [-4.42, -5.803, 21.064], [-8.255, -3.343, 20.958], [-4.267, -1.125, 21.098], [-4.415, -10.346, 21.036]]}}, {"contact_face": "(110)", "contact_strains_percent": [2.6, -3.3], "area_angstrom2": 89.1, "formula": "Ga48Hf37P53Rh36", "electron_barrier_eV": 0.91, "hole_barrier_eV": 1.32, "interface_energy_J_per_m2": 0.51, "rough_electron_barriers_at_the_semiconductors_upper_and_lower_faces_from_the_field_in_its_middle_eV": [1.06, 0.77], "k_mesh": [4, 2, 1], "largest_force_eV_per_angstrom": 0.104, "relaxation_settled": true, "thickest_mixed_layer_angstrom": 1.3, "contact_atoms": 73, "contact_atoms_over_3.6_angstrom_from_the_semiconductors": 47, "structure_from_the_learned_potential": {"lattice_angstrom": [[7.707, 0.0, 0.0], [0.0, 11.561, 0.0], [-2.306, -4.084, 37.096]], "species": ["Hf", "Hf", "Hf", "Hf", "Rh", "Rh", "Rh", "Hf", "Hf", "Rh", "Rh", "Rh", "Rh", "Rh", "Rh", "Rh", "Rh", "Rh", "Hf", "Hf", "Hf", "Hf", "Hf", "Hf", "P", "P", "P", "P", "P", "Ga", "Ga", "Hf", "Ga", "Ga", "Ga", "Ga", "P", "P", "P", "P", "P", "P", "Ga", "Ga", "Ga", "Ga", "Ga", "Ga", "P", "P", "P", "P", "P", "P", "Ga", "Ga", "Ga", "Ga", "Ga", "Ga", "P", "P", "P", "P", "P", "P", "Ga", "Ga", "Ga", "Ga", "Ga", "Ga", "P", "P", "P", "P", "P", "P", "Ga", "Ga", "Ga", "Ga", "Ga", "Ga", "P", "P", "P", "P", "P", "P", "Ga", "Ga", "Ga", "Ga", "Ga", "Ga", "P", "P", "P", "P", "P", "P", "Ga", "Ga", "Ga", "Ga", "Ga", "Ga", "P", "P", "P", "P", "P", "P", "Ga", "Ga", "Ga", "Ga", "Ga", "Ga", "P", "P", "P", "P", "P", "P", "Hf", "Hf", "Hf", "Hf", "Hf", "Hf", "Rh", "Rh", "Rh", "Rh", "Rh", "Rh", "Rh", "Rh", "Rh", "Rh", "Rh", "Hf", "Hf", "Hf", "Hf", "Rh", "Hf", "Hf", "Rh", "Rh", "Rh", "Rh", "Rh", "Rh", "Hf", "Hf", "Hf", "Hf", "Hf", "Hf", "Rh", "Rh", "Rh", "Rh", "Rh", "Rh", "Hf", "Hf", "Hf", "Hf", "Hf", "Hf"], "cartesian_positions_angstrom": [[1.262, 3.991, -14.394], [6.476, 0.173, -14.266], [3.846, 7.884, -14.366], [6.359, 5.929, -14.382], [6.451, 8.85, -14.301], [1.276, 6.859, -14.298], [6.374, 3.069, -14.314], [1.357, 9.802, -14.29], [3.897, 2.045, -14.071], [3.783, 4.93, -14.218], [3.907, 10.792, -14.025], [1.349, 1.04, -14.149], [5.114, 6.984, -12.29], [2.556, 8.686, -12.226], [7.577, 4.809, -12.253], [2.409, 3.231, -12.152], [5.429, 0.761, -11.925], [0.132, 10.761, -12.102], [7.695, 7.771, -11.987], [5.246, 9.701, -11.854], [2.442, 5.916, -11.877], [5.074, 4.106, -11.831], [7.691, 2.088, -11.839], [2.601, 0.131, -11.66], [3.947, 2.117, -10.635], [3.413, 9.723, -10.126], [0.279, 5.94, -10.199], [4.287, 5.93, -10.154], [7.447, 9.477, -10.114], [1.757, 2.363, -9.607], [6.181, 2.664, -9.568], [7.6, 0.262, -9.252], [2.196, 5.771, -8.816], [5.425, 9.642, -8.743], [6.093, 5.887, -8.703], [1.712, 9.524, -8.606], [5.66, 0.145, -7.588], [1.775, 0.075, -7.514], [2.05, 3.77, -7.629], [5.908, 3.886, -7.527], [5.802, 7.781, -7.398], [1.935, 7.613, -7.382], [3.776, 0.033, -6.132], [3.934, 3.835, -6.186], [3.872, 7.701, -6.067], [-0.122, -0.004, -6.075], [0.112, 3.845, -6.175], [0.007, 7.71, -6.051], [3.854, 1.927, -4.769], [3.854, 5.781, -4.769], [3.854, 9.634, -4.769], [0.0, 1.927, -4.769], [0.0, 5.781, -4.769], [0.0, 9.634, -4.769], [5.781, 9.634, -3.406], [5.781, 1.927, -3.406], [5.781, 5.781, -3.406], [1.927, 9.634, -3.406], [1.927, 1.927, -3.406], [1.927, 5.781, -3.406], [5.781, 0.0, -2.044], [5.781, 3.854, -2.044], [5.781, 7.708, -2.044], [1.927, 0.0, -2.044], [1.927, 3.854, -2.044], [1.927, 7.708, -2.044], [0.0, 7.708, -0.681], [0.0, 0.0, -0.681], [0.0, 3.854, -0.681], [3.854, 7.708, -0.681], [3.854, 0.0, -0.681], [3.854, 3.854, -0.681], [0.0, 9.634, 0.681], [0.0, 1.927, 0.681], [0.0, 5.781, 0.681], [3.854, 9.634, 0.681], [3.854, 1.927, 0.681], [3.854, 5.781, 0.681], [1.927, 5.781, 2.044], [1.927, 9.634, 2.044], [1.927, 1.927, 2.044], [5.781, 5.781, 2.044], [5.781, 9.634, 2.044], [5.781, 1.927, 2.044], [1.927, 7.708, 3.406], [1.927, 0.0, 3.406], [1.927, 3.854, 3.406], [5.781, 7.708, 3.406], [5.781, 0.0, 3.406], [5.781, 3.854, 3.406], [3.854, 3.854, 4.769], [3.854, 7.708, 4.769], [3.854, 0.0, 4.769], [7.708, 3.854, 4.769], [7.708, 7.708, 4.769], [7.708, 0.0, 4.769], [3.883, 5.783, 6.132], [3.842, 9.634, 6.154], [3.849, 1.915, 6.134], [7.726, 5.799, 6.115], [7.677, 9.629, 6.15], [7.699, 1.919, 6.127], [1.943, 5.822, 7.459], [5.819, 5.787, 7.481], [1.915, 1.92, 7.482], [5.777, 1.899, 7.49], [1.901, 9.628, 7.498], [5.759, 9.635, 7.542], [2.007, 3.892, 8.762], [5.904, 3.84, 8.827], [1.747, 11.541, 8.867], [5.851, 7.674, 8.901], [2.03, 7.721, 8.894], [5.61, 0.014, 8.919], [3.968, 3.933, 10.106], [0.129, 3.778, 10.184], [0.108, 7.62, 10.234], [3.62, 0.075, 10.257], [7.533, 11.52, 10.267], [3.958, 7.716, 10.305], [3.313, 2.136, 11.39], [0.65, 5.7, 11.6], [4.508, 5.703, 11.649], [7.461, 9.489, 11.67], [3.543, 9.705, 11.706], [7.609, 1.876, 11.796], [1.541, 3.584, 12.997], [6.764, 11.404, 13.347], [4.071, 7.638, 13.336], [6.54, 5.614, 13.359], [1.604, 9.528, 13.427], [4.194, 1.806, 13.664], [1.521, 6.705, 13.716], [6.577, 8.454, 13.764], [4.29, 10.625, 13.821], [3.876, 4.7, 13.766], [1.574, 0.778, 13.808], [6.622, 2.831, 13.801], [0.299, 10.395, 15.779], [0.158, 4.693, 15.707], [2.726, 2.881, 15.69], [5.339, 6.634, 15.773], [2.825, 8.521, 15.765], [0.236, 7.594, 15.835], [2.728, 5.718, 15.815], [5.426, 9.525, 15.892], [0.262, 1.839, 15.795], [5.503, 0.737, 15.955], [2.828, 11.455, 15.928], [5.319, 3.822, 15.902], [1.624, 1.117, 18.151], [1.624, 6.817, 18.287], [6.72, 2.81, 18.134], [4.251, 10.622, 18.296], [6.796, 8.629, 18.285], [4.17, 4.919, 18.224], [6.844, 11.488, 18.214], [6.764, 5.75, 18.117], [4.17, 1.884, 18.13], [1.64, 9.566, 18.193], [4.185, 7.684, 18.143], [1.597, 3.844, 18.061], [0.383, 10.299, 20.651], [0.304, 4.707, 20.308], [5.418, 1.054, 20.411], [2.94, 8.638, 20.524], [5.47, 6.711, 20.463], [2.878, 2.963, 20.36], [5.469, 9.573, 20.515], [5.46, 3.83, 20.465], [2.816, 11.494, 20.496], [0.357, 7.618, 20.604], [2.874, 5.76, 20.517], [0.336, 1.872, 20.476]]}, "structure_relaxed_in_r2scan": {"lattice_angstrom": [[7.707, 0.0, 0.0], [0.0, 11.561, 0.0], [-2.12, -3.923, 37.087]], "species": ["Hf", "Hf", "Hf", "Hf", "Rh", "Rh", "Rh", "Hf", "Hf", "Rh", "Rh", "Rh", "Rh", "Rh", "Rh", "Rh", "Rh", "Rh", "Hf", "Hf", "Hf", "Hf", "Hf", "Hf", "P", "P", "P", "P", "P", "Ga", "Ga", "Hf", "Ga", "Ga", "Ga", "Ga", "P", "P", "P", "P", "P", "P", "Ga", "Ga", "Ga", "Ga", "Ga", "Ga", "P", "P", "P", "P", "P", "P", "Ga", "Ga", "Ga", "Ga", "Ga", "Ga", "P", "P", "P", "P", "P", "P", "Ga", "Ga", "Ga", "Ga", "Ga", "Ga", "P", "P", "P", "P", "P", "P", "Ga", "Ga", "Ga", "Ga", "Ga", "Ga", "P", "P", "P", "P", "P", "P", "Ga", "Ga", "Ga", "Ga", "Ga", "Ga", "P", "P", "P", "P", "P", "P", "Ga", "Ga", "Ga", "Ga", "Ga", "Ga", "P", "P", "P", "P", "P", "P", "Ga", "Ga", "Ga", "Ga", "Ga", "Ga", "P", "P", "P", "P", "P", "P", "Hf", "Hf", "Hf", "Hf", "Hf", "Hf", "Rh", "Rh", "Rh", "Rh", "Rh", "Rh", "Rh", "Rh", "Rh", "Rh", "Rh", "Hf", "Hf", "Hf", "Hf", "Rh", "Hf", "Hf", "Rh", "Rh", "Rh", "Rh", "Rh", "Rh", "Hf", "Hf", "Hf", "Hf", "Hf", "Hf", "Rh", "Rh", "Rh", "Rh", "Rh", "Rh", "Hf", "Hf", "Hf", "Hf", "Hf", "Hf"], "cartesian_positions_angstrom": [[1.262, 3.942, -14.508], [6.529, 0.236, -14.17], [3.81, 7.908, -14.328], [6.348, 5.95, -14.369], [6.451, 8.912, -14.261], [1.243, 6.924, -14.321], [6.351, 3.178, -14.456], [1.338, 9.79, -14.237], [3.921, 2.067, -14.156], [3.762, 5.13, -14.26], [4.014, 10.877, -14.02], [1.388, 0.992, -14.114], [5.147, 7.096, -12.248], [2.513, 8.666, -12.185], [7.6, 4.806, -12.324], [2.497, 3.215, -12.221], [5.568, 0.778, -11.696], [0.209, 10.776, -11.999], [7.695, 7.769, -11.952], [5.279, 9.754, -11.828], [2.444, 5.912, -11.932], [5.075, 4.163, -11.915], [7.747, 2.184, -11.885], [2.668, 0.182, -11.717], [3.96, 2.139, -10.61], [3.385, 9.741, -10.157], [0.276, 5.872, -10.236], [4.325, 5.98, -10.21], [7.475, 9.439, -10.065], [1.784, 2.328, -9.587], [6.148, 2.71, -9.628], [7.53, 0.285, -9.346], [2.223, 5.815, -8.873], [5.426, 9.64, -8.762], [6.107, 5.867, -8.719], [1.714, 9.556, -8.59], [5.665, 0.128, -7.563], [1.747, 0.098, -7.526], [2.058, 3.808, -7.656], [5.899, 3.864, -7.535], [5.796, 7.767, -7.412], [1.939, 7.625, -7.389], [3.754, 0.033, -6.154], [3.928, 3.836, -6.199], [3.875, 7.699, -6.075], [-0.131, -0.008, -6.101], [0.115, 3.844, -6.201], [0.001, 7.708, -6.069], [3.854, 1.927, -4.769], [3.854, 5.781, -4.769], [3.854, 9.634, -4.769], [0.0, 1.927, -4.769], [0.0, 5.781, -4.769], [0.0, 9.634, -4.769], [5.781, 9.634, -3.406], [5.781, 1.927, -3.406], [5.781, 5.781, -3.406], [1.927, 9.634, -3.406], [1.927, 1.927, -3.406], [1.927, 5.781, -3.406], [5.781, 0.0, -2.044], [5.781, 3.854, -2.044], [5.781, 7.708, -2.044], [1.927, 0.0, -2.044], [1.927, 3.854, -2.044], [1.927, 7.708, -2.044], [0.0, 7.708, -0.681], [0.0, 0.0, -0.681], [0.0, 3.854, -0.681], [3.854, 7.708, -0.681], [3.854, 0.0, -0.681], [3.854, 3.854, -0.681], [0.0, 9.634, 0.681], [0.0, 1.927, 0.681], [0.0, 5.781, 0.681], [3.854, 9.634, 0.681], [3.854, 1.927, 0.681], [3.854, 5.781, 0.681], [1.927, 5.781, 2.044], [1.927, 9.634, 2.044], [1.927, 1.927, 2.044], [5.781, 5.781, 2.044], [5.781, 9.634, 2.044], [5.781, 1.927, 2.044], [1.927, 7.708, 3.406], [1.927, 0.0, 3.406], [1.927, 3.854, 3.406], [5.781, 7.708, 3.406], [5.781, 0.0, 3.406], [5.781, 3.854, 3.406], [3.854, 3.854, 4.769], [3.854, 7.708, 4.769], [3.854, 0.0, 4.769], [7.708, 3.854, 4.769], [7.708, 7.708, 4.769], [7.708, 0.0, 4.769], [3.883, 5.784, 6.13], [3.843, 9.632, 6.148], [3.858, 1.917, 6.136], [7.724, 5.801, 6.112], [7.678, 9.626, 6.143], [7.703, 1.919, 6.126], [1.94, 5.824, 7.465], [5.821, 5.783, 7.492], [1.919, 1.917, 7.491], [5.787, 1.894, 7.508], [1.899, 9.621, 7.5], [5.759, 9.63, 7.548], [2.016, 3.898, 8.762], [5.938, 3.843, 8.833], [1.749, 11.53, 8.857], [5.833, 7.674, 8.908], [2.018, 7.716, 8.902], [5.633, 0.001, 8.928], [3.988, 3.936, 10.095], [0.168, 3.754, 10.22], [0.09, 7.606, 10.248], [3.626, 0.068, 10.246], [7.548, 11.502, 10.302], [3.94, 7.711, 10.336], [3.306, 2.135, 11.335], [0.67, 5.713, 11.641], [4.516, 5.671, 11.669], [7.399, 9.45, 11.702], [3.518, 9.744, 11.752], [7.63, 1.852, 11.781], [1.519, 3.563, 13.065], [6.686, 11.334, 13.389], [4.07, 7.664, 13.32], [6.517, 5.584, 13.365], [1.573, 9.528, 13.453], [4.164, 1.818, 13.613], [1.588, 6.784, 13.703], [6.549, 8.301, 13.77], [4.202, 10.728, 13.846], [3.86, 4.641, 13.755], [1.398, 0.812, 13.823], [6.646, 2.62, 13.782], [0.246, 10.34, 15.82], [0.172, 4.589, 15.654], [2.757, 2.846, 15.76], [5.329, 6.626, 15.845], [2.822, 8.558, 15.828], [0.25, 7.558, 15.827], [2.72, 5.709, 15.789], [5.41, 9.528, 15.848], [0.205, 1.815, 15.881], [5.384, 0.812, 16.011], [2.764, 11.476, 15.993], [5.312, 3.807, 15.872], [1.51, 1.318, 18.154], [1.653, 6.812, 18.347], [6.615, 2.929, 18.132], [4.256, 10.35, 18.226], [6.805, 8.566, 18.223], [4.148, 4.859, 18.224], [6.815, 11.517, 18.299], [6.769, 5.755, 18.084], [4.114, 1.886, 18.158], [1.62, 9.557, 18.202], [4.196, 7.658, 18.163], [1.577, 3.927, 18.061], [0.483, 10.179, 20.605], [0.306, 4.752, 20.311], [5.411, 1.23, 20.402], [3.052, 8.645, 20.565], [5.519, 6.753, 20.468], [2.87, 3.004, 20.425], [5.535, 9.644, 20.509], [5.464, 3.936, 20.477], [2.811, 11.571, 20.403], [0.407, 7.622, 20.61], [2.931, 5.854, 20.597], [0.332, 2.002, 20.459]]}}], "notes_on_the_results": {"notes": ["in cells 1, 2, 3 and 4 the two interfaces together are rich in the semiconductor's anions, as the search could choose among a face's endings and add atoms; a real contact with fewer to draw on could have another barrier", "in 2 of its 4 cells the two crystals have mixed, so the interface isn't abrupt: the barrier there is that of the mixed layer found, and not of the contact's own crystal and face, and the interface energy includes the heat of that reaction, as far as this thin cell and short search let it go", "the search could add or remove atoms at the chemical potentials given, as if from a reservoir, and the interface energy includes what that gained; had the two crystals been their only source, with pure elements left over, the same cells would give 0.76 J/m², or less if those elements reacted in turn"]}, "run_times": ["structure search with the learned potential PET-MAD, 6 runs (116 to 174 atoms): 567 to 908 s each on 16 vCPUs (AMD EPYC).", "r²SCAN relaxation in our DFT code, 4 runs (155 to 174 atoms): 427 to 1,001 s each on 16 vCPUs (AMD EPYC).", "r²SCAN single point in our DFT code (155 atoms): 1,335 s on 16 vCPUs (AMD EPYC).", "r²SCAN single point in our DFT code (174 atoms): 152 s on 60 vCPUs (AMD EPYC).", "r²SCAN single point in our DFT code, 2 runs (171 to 174 atoms): 239 to 245 s each on 16 vCPUs (AMD EPYC)."]}